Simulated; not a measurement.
{"title": "Si in place of Al, by its depth in AlAs(110)", "sort": "surface segregation", "process": "epitaxy on AlAs from the vapour, or its doping, pretreatment or contamination", "equation": "Si (deep) + Al (shallow) → Si (shallow) + Al (deep)", "surface": "AlAs(110): unreconstructed, and the face of cleavage rather than the usual one of growth. It is clean.", "series": [{"series": "surface segregation, as the crystal changes (dopant: Si; its sublattice: cation sites; face: (110); cover: none)", "what_changes": "the crystal", "here": "AlAs"}, {"series": "surface segregation, as the dopant changes (its sublattice: cation sites; crystal: AlAs; face: (110); cover: none)", "what_changes": "the dopant", "here": "Si"}, {"series": "surface segregation, as its sublattice changes (dopant: Si; crystal: AlAs; face: (110); cover: none)", "what_changes": "its sublattice", "here": "cation sites"}, {"series": "surface segregation, as the face changes (dopant: Si; its sublattice: cation sites; crystal: AlAs; cover: none)", "what_changes": "the face", "here": "(110)"}], "method": {"slab": "The slab has 9 atomic layers, and was built at the bulk's r²SCAN+rVV10 lattice constants. Its lowest layer is held, as is the underside's ending of H. The top's reconstruction and cover were chosen, and weren't tested against others. The dopant was relaxed from the lattice's sites, and from those with four neighbours in the lattice also with one bond stretched. No other form, such as an interstitial, was searched for. For this record DFT relaxed all but the 24 held atoms of the slab's 120 (Al₅₃SiAs₅₄H₁₂), in a periodic cell of 12.02 by 11.33 Å at 90° (1.36 nm²) that is 30 Å high.", "dft": "Plane-wave PAW DFT in our DFT code, with a cutoff of 510 eV (around which the plane waves fade out), a 2×2 mesh of k-points shifted from Γ by 0.5 and 0.5 of a step, Gaussian smearing of 0.02 eV and a dipole correction. Structures were converged on r²SCAN+rVV10's own forces, to 0.03 eV/Å unless a doubt says otherwise, by our optimiser, in which a learned potential only chooses the next point. Each energy is then a single point with a search for lower electronic states, magnetic ones included. The values in HSE06-D3(BJ), rev-vdW-DF2 and RPBE are such single points on r²SCAN+rVV10's structures, and not those methods' own minima or saddles. RPBE has no dispersion term, so can put a state that dispersion binds, as it does a large adsorbed molecule, far too high.", "search": "Each slab was relaxed by DFT from the built lattice, with no search for rebuilt forms, so a lower form may exist.", "warnings": "The optimiser's points go through the program's interface for dynamics, which can warn of a trajectory's energy whenever the search jumps to an unrelated structure. A real change of electronic state at a given structure shows against its single point, and is then listed as a doubt."}, "known_errors": ["This sort of step missed our check against measurements. Against 6 measured segregation enthalpies on Si(001) and Ge(001), r²SCAN+rVV10 was off by 0.29 eV on average (53% of their mean size), and too low in 4. On the same structures the error was 0.30 eV (53%) in HSE06-D3(BJ), 0.26 eV (47%) in rev-vdW-DF2, 0.28 eV (51%) in RPBE. Of 9 differences over 0.3 eV between those cases, r²SCAN+rVV10 had the right sign in 8, and was off by 0.39 eV (72%) on average. The references are all one laboratory's, from growth that may not have reached equilibrium, and no compound was checked.", "On our structures, mostly of non-metals, VASP's single points repeated 133 of r²SCAN+rVV10's barriers to 0.008 eV on average (1% of their mean size), and 159 reaction energies to 0.012 eV (1%). A finer k-mesh moved such values by under 0.01 eV on average (under 1%), and by 0.17 eV at most.", "Segregation energies can depend more on the k-mesh than that average, where the dopant gives a carrier. A dopant can also give its carrier to the surface's own states, and its energy then needn't have levelled off by the deep reference's layer.", "Energies are electronic ones, extrapolated to no smearing, with no zero-point, thermal or entropy terms and no spin–orbit coupling. They hold for this slab and coverage, and the slab's size wasn't varied for this case."], "values": [{"quantity": "segregation energy to the top atomic layer", "definition": "The neutral slab's energy with the Si atom there, less that with it in the sixth atomic layer, so it's negative where the shallower site is favoured. There is one Si atom to 136 Å² of the face, so neither state is the dilute bulk's.", "eV": {"r²SCAN+rVV10": -0.84, "HSE06-D3(BJ)": -0.84, "rev-vdW-DF2": -0.65, "RPBE": -0.64}, "agreement": "The slab's 3 methods with dispersion agree on the sign, and span 0.19 eV, or 23% of r²SCAN+rVV10's value. RPBE, without dispersion, has the same sign as r²SCAN+rVV10."}, {"quantity": "segregation energy to the second atomic layer", "definition": "As for the value before, at this site.", "eV": {"r²SCAN+rVV10": -0.46, "HSE06-D3(BJ)": -0.47, "rev-vdW-DF2": -0.41, "RPBE": -0.42}, "agreement": "The slab's 3 methods with dispersion agree on the sign, and span 0.06 eV, or 13% of r²SCAN+rVV10's value. RPBE, without dispersion, has the same sign as r²SCAN+rVV10."}, {"quantity": "segregation energy to the third atomic layer", "definition": "As for the value before, at this site.", "eV": {"r²SCAN+rVV10": -0.37, "HSE06-D3(BJ)": -0.36, "rev-vdW-DF2": -0.33, "RPBE": -0.38}, "agreement": "The slab's 3 methods with dispersion agree on the sign, and span 0.04 eV, or 11% of r²SCAN+rVV10's value. RPBE, without dispersion, has the same sign as r²SCAN+rVV10."}, {"quantity": "segregation energy to the fourth atomic layer", "definition": "As for the value before, at this site.", "eV": {"r²SCAN+rVV10": -0.24, "HSE06-D3(BJ)": -0.25, "rev-vdW-DF2": -0.22, "RPBE": -0.24}, "agreement": "The slab's 3 methods with dispersion agree on the sign, and span 0.03 eV, or 12% of r²SCAN+rVV10's value. RPBE, without dispersion, has the same sign as r²SCAN+rVV10."}], "notes": ["HSE06-D3(BJ)'s values are less sure, since the program warned of the state “Si in the second atomic layer”, the state “Si in the third atomic layer”, the state “Si in the fourth atomic layer” and the state “Si in the sixth atomic layer” (gap may close)."], "states": {"about": "All of these are r²SCAN+rVV10's, unless a key names another method. An atom's number is its place in the cell, and a bonded neighbour is any atom within about 1.3 times the sum of the covalent radii, which at a saddle can be a mere contact. Atoms' moments are Hirshfeld's. A slab's gap and edges are those of the whole thin slab at its k-points, surface states and underside included, so they aren't the material's own. Those points omit Γ, so they can overstate even the slab's gap, and serve only to compare states. The dipole is the whole cell's, and is positive where its positive end is on top.", "each": [{"state": "Si in the top atomic layer", "formula": "Al₅₃SiAs₅₄H₁₂", "forms_relaxed_by_dft": 1, "bonded_neighbours_Å": {"Si8": "As20 2.37, As5 2.38, As4 2.38"}, "bader_charges_e": {"Si8": 0.83}, "moments_muB": {"cell": 1.0, "Si8": 0.56}, "gap_eV": {"r²SCAN+rVV10": 1.03, "HSE06-D3(BJ)": 1.3}, "band_edges_from_the_vacuum_eV": {"r²SCAN+rVV10": {"highest_filled": -5.09, "lowest_empty": -4.06}, "HSE06-D3(BJ)": {"highest_filled": -5.22, "lowest_empty": -3.92}}, "dipole_e_Å": 0.0, "positions_Å": "As4 2.09 4.09 23.48; As5 5.93 4.09 23.49; Si8 4.01 5.44 23.08; As20 4.01 6.98 21.27"}, {"state": "Si in the second atomic layer", "formula": "Al₅₃SiAs₅₄H₁₂", "forms_relaxed_by_dft": 2, "bonded_neighbours_Å": {"Si16": "As4 2.35, As28 2.40, As13 2.40, As14 2.40"}, "bader_charges_e": {"Si16": 1.2}, "moments_muB": {"cell": 1.0}, "gap_eV": {"r²SCAN+rVV10": 0.29, "HSE06-D3(BJ)": 0.37}, "band_edges_from_the_vacuum_eV": {"r²SCAN+rVV10": {"highest_filled": -4.32, "lowest_empty": -4.03}, "HSE06-D3(BJ)": {"highest_filled": -4.25, "lowest_empty": -3.88}}, "dipole_e_Å": 0.01, "positions_Å": "As4 2.00 3.91 23.36; As13 0.04 1.40 21.25; As14 3.97 1.39 21.25; Si16 2.00 2.78 21.31; As28 2.00 4.14 19.33"}, {"state": "Si in the third atomic layer", "formula": "Al₅₃SiAs₅₄H₁₂", "forms_relaxed_by_dft": 2, "bonded_neighbours_Å": {"Si32": "As20 2.37, As29 2.40, As28 2.40, As44 2.40"}, "bader_charges_e": {"Si32": 1.19}, "moments_muB": {"cell": 1.0, "Al8": 0.14}, "gap_eV": {"r²SCAN+rVV10": 0.32, "HSE06-D3(BJ)": 0.4}, "band_edges_from_the_vacuum_eV": {"r²SCAN+rVV10": {"highest_filled": -4.47, "lowest_empty": -4.15}, "HSE06-D3(BJ)": {"highest_filled": -4.4, "lowest_empty": -4.01}}, "dipole_e_Å": -0.18, "positions_Å": "As20 4.01 6.96 21.21; As28 2.05 4.19 19.33; As29 5.96 4.19 19.33; Si32 4.01 5.58 19.28; As44 4.01 6.97 17.32"}, {"state": "Si in the fourth atomic layer", "formula": "Al₅₃SiAs₅₄H₁₂", "forms_relaxed_by_dft": 2, "bonded_neighbours_Å": {"Si40": "As28 2.38, As38 2.40, As37 2.40, As52 2.40"}, "bader_charges_e": {"Si40": 1.22}, "moments_muB": {"cell": 1.0}, "gap_eV": {"r²SCAN+rVV10": 0.23, "HSE06-D3(BJ)": 0.32}, "band_edges_from_the_vacuum_eV": {"r²SCAN+rVV10": {"highest_filled": -4.39, "lowest_empty": -4.16}, "HSE06-D3(BJ)": {"highest_filled": -4.33, "lowest_empty": -4.01}}, "dipole_e_Å": -0.32, "positions_Å": "As28 2.00 4.12 19.27; As37 0.05 1.38 17.29; As38 3.96 1.38 17.29; Si40 2.00 2.77 17.31; As52 2.00 4.14 15.34"}, {"state": "Si in the sixth atomic layer", "formula": "Al₅₃SiAs₅₄H₁₂", "forms_relaxed_by_dft": 2, "bonded_neighbours_Å": {"Si64": "As52 2.38, As61 2.40, As62 2.40, As76 2.40"}, "bader_charges_e": {"Si64": 1.2}, "moments_muB": {"cell": 1.0}, "gap_eV": {"r²SCAN+rVV10": 0.15, "HSE06-D3(BJ)": 0.24}, "band_edges_from_the_vacuum_eV": {"r²SCAN+rVV10": {"highest_filled": -4.36, "lowest_empty": -4.21}, "HSE06-D3(BJ)": {"highest_filled": -4.31, "lowest_empty": -4.07}}, "dipole_e_Å": -0.6, "positions_Å": "As52 2.00 4.13 15.24; As61 0.05 1.38 13.30; As62 3.96 1.38 13.30; Si64 2.00 2.76 13.29; As76 2.00 4.14 11.32"}]}, "run_times": ["r²SCAN+rVV10 relaxation in our DFT code, with the learned potential PET-MAD choosing the steps, 9 runs (120 atoms): 450 to 3,411 s each on 16 vCPUs (AMD EPYC, Intel Xeon).", "r²SCAN+rVV10 single point in our DFT code, with a search for lower electronic states, 9 runs (120 atoms): 227 to 610 s each on 16 vCPUs (AMD EPYC, Intel Xeon).", "rev-vdW-DF2 single point in our DFT code, with a search for lower electronic states, 5 runs (120 atoms): 212 to 529 s each on 16 vCPUs (AMD EPYC, Intel Xeon).", "RPBE single point in our DFT code, with a search for lower electronic states, 5 runs (120 atoms): 153 to 537 s each on 16 vCPUs (AMD EPYC, Intel Xeon).", "HSE06-D3(BJ) single point in our DFT code, with a search for lower electronic states, 5 runs (120 atoms): 423 to 1,089 s each on 32 vCPUs (AMD EPYC, Intel Xeon)."]}